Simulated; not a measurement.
{"formula": "Ba5Se4S", "space_group": "Immm", "property": "point defect", "of": {"defect": "N on Se's site", "site": ["Se", "4j", 0.5, 0, 0.0996]}, "method": {"name": "HSE06 supercell at one k-point, with the atoms held where r²SCAN+rVV10 left them after a search in PBEsol, and corrected for its size", "program": "VASP 6.6.1, with our DFT code for the band gap and the permittivities, and pydefect 0.10.1 for the correction"}, "notes": ["Charges from +3 to −1 were calculated, in a supercell of 50 atoms whose images lie 11.4 Å apart. There, at one mean-value k-point, away from Γ, VASP relaxed 18 defect structures with PBEsol, and then, with r²SCAN+rVV10, the best at each charge that the defect held. A relaxation stops, often at its first step in the second functional, once it is predicted to gain under 4 meV more in the first or 8 meV in the second, and that gain is counted. One that runs out of steps may have up to 50 meV left. The size correction (after Kumagai and Oba) uses a static permittivity of 12.1 to 12.5 by axis. Of two sites it is on the one that is lowest at a charge of −1, by 0.09 eV in PBEsol. Its other charges were started only there, and on another site its levels may differ.", "Each charge's spin was chosen at a k-point that splits degenerate levels, and in PBEsol unless another came close there, so a higher one may be the true one. Only the nearest neighbours are listed, so longer bonds may be left out.", "The remaining notes are on the crystal's structure and ground state.", "The gap in r²SCAN+rVV10 is typically 20 to 30% too narrow, by our tests."], "caution": "Some of these results are doubtful; see the notes after them.", "structure": {"cell": {"a": 4.64, "b": 6.57, "c": 23.216}, "sites": [["Ba", "2a", 0, 0, 0], ["Ba", "4i", 0, 0, 0.2007], ["Ba", "4i", 0, 0, 0.4036], ["Se", "4j", 0.5, 0, 0.0996], ["Se", "4j", 0.5, 0, 0.3016], ["S", "2d", 0.5, 0, 0.5]], "relaxed_in": "r²SCAN+rVV10", "starting_structure": "a calculated one from the Alexandria database"}, "values": {"host_band_gap_eV": 2.84, "stable_charges": [1, 0, -1], "transition_levels": [{"charges": "+1/0", "above_valence_band_eV": 0.87, "below_conduction_band_eV": 1.96}, {"charges": "0/-1", "above_valence_band_eV": 1.87, "below_conduction_band_eV": 0.97}]}, "ground_state": {"method": "r²SCAN+rVV10", "program": "our DFT code", "energy_above_hull_meV_per_atom": 4, "magnetic_order": "none"}, "notes_on_the_results": {"notes": ["VASP then ran HSE06 on three of the defect's structures and on the perfect cell, with the atoms held. Those are the states that were stable in r²SCAN or might become so, and the hybrid hasn't tested any other charge. The valence-band top is the perfect cell's highest level, moved by r²SCAN's step from its k-point to the true top, and the gap of 2.8 eV is HSE06's by our DFT code.", "As the Fermi level rises through the gap, the defect's charge goes from +1 to 0, then −1. (+1/0) lies 0.87 eV above the valence-band top and 1.96 eV below the conduction-band bottom. (0/−1) lies 1.87 eV above the valence-band top and 0.97 eV below the conduction-band bottom.", "Counting from the valence-band top, the study from r²SCAN+rVV10's energies, in the same gap, has (+1/0) at 0.71 eV; (0/−1) at 1.73 eV.", "At a charge of −1, it has 6 Ba at 2.88 to 3.04 Å, where Se had 6 Ba at 3.29 Å. At a charge of 0, with one unpaired electron and 88% of the atoms' spin on one N, it has 5 Ba at 2.59 to 3.20 Å, where Se had 6 Ba at 3.29 Å (of which 1 Ba is now 3.82 Å away), and lies 0.4 Å off the site. At a charge of +1, with two unpaired electrons and 94% of the atoms' spin on one N, it has 6 Ba at 3.13 to 3.43 Å, where Se had 6 Ba at 3.29 Å.", "HSE06 often makes so wide a gap too narrow, by a few tenths of an eV or, in the widest, by over 2 eV, so levels may lie further from one edge or both than is given, and one just inside the true gap may be missed."], "on_the_method": {"known_error": "Only two deep acceptors' levels were checked, which were 0.06 and 0.13 eV deeper than measured."}}, "run_times": {"this_property": ["Our DFT code, r²SCAN single point, 2 runs (10 atoms): 9 s (25 k-points) and 16 s (120 k-points) on 4 vCPUs (AMD EPYC).", "Our DFT code, r²SCAN single point with band energies, 2 runs (10 atoms, 25 k-points): 10 s (bands at 13 k-points) and 20 s (bands at 59 k-points) on 4 vCPUs (AMD EPYC).", "Our DFT code, HSE06 single point with band energies (10 atoms, 25 k-points, bands at 4 k-points): 1.9 min on 16 vCPUs (Intel Xeon).", "Our DFT code, r²SCAN single point with band energies (10 atoms, 64 k-points, bands at 4 k-points): 31 s on 4 vCPUs (Intel Xeon).", "Our DFT code, r²SCAN DFPT Γ-point phonons, permittivity and Born charges with their ground state (10 atoms, 40 k-points, further k-points of its own for the field's response): 61 s on 16 vCPUs (Intel Xeon).", "pydefect, finite-size charge corrections, 21 runs: 2 to 3 s each on 4 vCPUs (AMD EPYC), summing to 51 s.", "Its runs, timed or not, include those on the perfect crystal, and the semilocal search for the defect's structures."]}}